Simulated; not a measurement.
{"formula": "HgGaSbTe", "space_group": "R3m", "property": "lattice thermal conductivity", "of": {"temperature_K": 300}, "method": {"name": "the phonons' Boltzmann equation with three-phonon, four-phonon and isotope scattering but none by electrons, and wave-like tunnelling between branches, on forces from r²SCAN+rVV10", "program": "The DFT code, phono3py 4.13 and FourPhonon 1.3, with our own scripts for the force constants", "known_error": "In our test of r²SCAN near 300 K on 7 crystals with such strongly damped phonons, it was typically a factor of 1.4 from the measured value, and mostly too low. None of those was a metal or a magnet, or held hydrogen."}, "notes": ["The crystal is taken as perfectly ordered, and any mixing of its elements on one kind of site, as in a solid solution, would usually lower the conductivity, and greatly if their masses differ widely.", "The conductivity is a mean over directions, for the perfect lattice as it is at 0 K, whether or not that survives to this temperature.", "The force constants were fitted to the forces in 150 randomly displaced supercells, without the long-range forces of Born charges, which need a gap.", "The strongest bonds set the cubic forces' share, which says little of a loosely held atom.", "The carriers' medians are weighted by the heat that each mode carries, and that of the free path needn't be the product of the other two. These medians follow whichever modes still carry the heat, so more scattering can raise them.", "Branches are counted from the lowest at each wavevector.", "The phonons' mesh has 3,249 wavevectors, and a listed mode's share of the heat is that of all its equivalent wavevectors together. The modes nearest Γ also stand for the longer waves that the mesh misses, so their shares, and those of the lowest frequencies, depend on the mesh. The four-phonon rates are sampled at random, so the lifetime and share of a mode that is scattered mostly that way can be far off.", "Tunnelling between branches is in the conductivity, and is left out of the shares of the heat and of the medians.", "The grains' walls are taken to scatter every phonon. The values by axis within one grain have the bulk crystal's tunnelling.", "The heat capacity and the diffusivity too are the vibrations' alone.", "The supercells' electrons are smeared by 0.2 eV, which weakens any anomaly that comes from the Fermi surface.", "Wavevectors q are in the reciprocal axes of the conventional cell.", "The values leave out spin–orbit coupling."], "caution": "Some of these results are doubtful; see the notes after them.", "structure": {"cell": {"a": 4.422, "c": 22.21}, "sites": [["Hg", "3a", 0, 0, 0], ["Ga", "3a", 0, 0, 0.4921], ["Sb", "3a", 0, 0, 0.1227], ["Te", "3a", 0, 0, 0.611]], "relaxed_in": "r²SCAN+rVV10", "starting_structure": "a calculated one, made by putting other elements into a structure from the Materials Project or the Crystallography Open Database and relaxing it with the learned potential PET-OMat"}, "values": {"conductivity_W_per_m_K": 1.9, "conductivity_by_axis_W_per_m_K": {"a": 2.2, "b": 2.2, "c": 1.2}, "isotopically_pure_conductivity_W_per_m_K": 1.9, "conductivity_in_100_nm_grains_W_per_m_K": 1.5, "conductivity_by_axis_within_one_100_nm_grain_W_per_m_K": {"a": 1.8, "b": 1.8, "c": 0.86}, "frequency_below_which_heat_is_carried_in_100_nm_grains_cm-1": {"50%": 51, "90%": 83}, "percent_of_heat_by_the_lowest_three_branches_in_100_nm_grains": 35, "lattice_thermal_diffusivity_mm2_per_s": 1.4, "isochoric_heat_capacity_MJ_per_m3_K": 1.28, "heat_carriers": {"median_free_path_nm": 14, "median_speed_km_per_s": 1.6, "median_lifetime_ps": 8.3, "percent_of_heat_capacity_that_carries_half_the_heat": 3.6}, "frequency_below_which_heat_is_carried_cm-1": {"50%": 46, "90%": 78}, "percent_of_heat_by_frequency_cm-1": {"0 to 20": 21, "20 to 40": 20, "40 to 60": 31, "60 to 80": 18, "80 to 100": 4, "100 to 120": 2, "over 120": 4}, "percent_of_heat_by_branch": {"1": 8, "2": 17, "3": 18, "4": 30, "5": 21, "6": 2, "7 to 12": 4}, "modes_that_carry_the_most_heat": [{"branch": 2, "at": "q = (1/19, 0, 0)", "equivalent_wavevectors": 6, "frequency_cm-1": 8, "speed_km_per_s": 1.6, "lifetime_ps": 190, "percent_of_heat": 3.0}, {"branch": 3, "at": "q = (1/19, 0, 0)", "equivalent_wavevectors": 6, "frequency_cm-1": 15, "speed_km_per_s": 2.9, "lifetime_ps": 60, "percent_of_heat": 2.9}, {"branch": 3, "at": "q = (0, 0, 1/3)", "equivalent_wavevectors": 2, "frequency_cm-1": 18, "speed_km_per_s": 3.6, "lifetime_ps": 60, "percent_of_heat": 2.0}, {"branch": 1, "at": "q = (1/19, 0, 0)", "equivalent_wavevectors": 6, "frequency_cm-1": 8, "speed_km_per_s": 1.8, "lifetime_ps": 98, "percent_of_heat": 1.8}, {"branch": 3, "at": "q = (1/19, 0, 1/3)", "equivalent_wavevectors": 6, "frequency_cm-1": 22, "speed_km_per_s": 3.0, "lifetime_ps": 24, "percent_of_heat": 1.3}, {"branch": 2, "at": "q = (1/19, 1/19, 0)", "equivalent_wavevectors": 6, "frequency_cm-1": 15, "speed_km_per_s": 1.7, "lifetime_ps": 70, "percent_of_heat": 0.9}, {"branch": 2, "at": "q = (2/19, 0, 0)", "equivalent_wavevectors": 6, "frequency_cm-1": 15, "speed_km_per_s": 1.7, "lifetime_ps": 74, "percent_of_heat": 0.9}, {"branch": 3, "at": "q = (0, 1/19, 1/3)", "equivalent_wavevectors": 6, "frequency_cm-1": 23, "speed_km_per_s": 2.8, "lifetime_ps": 20, "percent_of_heat": 0.9}], "heat_capacity_weighted_anharmonic_linewidth_percent_of_frequency": 4.5, "cubic_forces_at_classical_thermal_displacements_percent_of_harmonic": 21, "four_phonon_percent_of_heat_carrying_phonons_scattering": 30, "tunnelling_percent_of_conductivity": 4}, "ground_state": {"method": "r²SCAN+rVV10", "program": "dft", "energy_above_hull_meV_per_atom": 29, "magnetic_order": "none"}, "notes_on_the_results": {"notes": ["In r²SCAN+rVV10 the crystal has no gap, or one of under 0.1 eV. Heat that electrons carry, which is most of a good metal's, is left out, and so is their scattering of phonons. In our test, InAs, InSb and black phosphorus, whose calculated gaps are under 0.1 eV, came within 13% of their measured conductivities. Cu, TiC and θ-TaN came within 15% of the lattice's part in published calculations that have that scattering, but W was 4 times as high. Al was about 2 to 3.5 times as high as published even without it. TiN, HfN, TaC and NbC, which were checked for their high values, were 4 to 9 times as high as published lattice parts.", "The conductivity would be 50% higher without four-phonon scattering, and 2% lower in the relaxation-time approximation.", "Our own correction for the longest sound waves, which phono3py's mesh samples poorly, gives 7% of the conductivity.", "Tunnelling isn't calculated again for the mean values without four-phonon scattering, with one isotope of each element and in grains, but is held at 0.07 W/(m K).", "By the fitted force constants, the lowest optical mode at Γ is 24 cm⁻¹, moving the atoms mostly perpendicular to c, with 39% of its kinetic energy on Sb, 32% on Hg and 23% on Ga; and the lowest mode of the waves that double the cell, at q = (0, 1/2, 1), is 12 cm⁻¹, moving the atoms mostly perpendicular to c, with 76% of its kinetic energy on Hg and 24% on Te. Under 40 cm⁻¹ the fit can be off by tens of cm⁻¹, and can hide a weak instability.", "At 300 K its phonons are strongly damped. Heat then also shifts their frequencies, which is left out, and can change the value by a third or more.", "A separate calculation of its harmonic spectrum, by frozen waves, found no imaginary mode at its own wavevectors.", "The remaining notes are on the crystal's structure and ground state.", "The ground state's bands, in r²SCAN+rVV10, touch or overlap only slightly, and that functional can close a real gap."]}, "run_times": {"this_property": ["Drawing of randomly displaced supercells: 1 s on 4 vCPUs (AMD EPYC).", "r²SCAN+rVV10 single point, 154 runs: from 8 s (16 atoms, 3×3×3 k-mesh) to 58 s (24 atoms, 36 k-points) on 16 vCPUs, summing to 60 min.", "phono3py and FourPhonon, phonon Boltzmann transport with three-phonon scattering and randomly sampled four-phonon processes, after a fit of force constants to given forces (4 atoms, 3,249 three-phonon q-points): 2.2 min on 16 vCPUs (Intel Xeon).", "Together these used 17 vCPU-hours."]}}